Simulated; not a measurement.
{"formula": "Sc3InS6", "space_group": "R3", "property": "point defect", "of": {"defect": "Sc vacancy", "site": ["Sc", "3a", 0, 0, 0]}, "method": {"name": "r²SCAN supercell at one k-point, searched from several starting structures in PBEsol, corrected for its size, and set against HSE06's band edges", "program": "VASP 6.6.1, with our DFT code for the band edges and the permittivity, and pydefect 0.10.1 for the correction"}, "notes": ["At a charge of −1 or above, the vacancy's holes can bond the anions around it in many ways. So further starting structures brought those anions together, or moved one towards the empty site. The most promising new structures, if any, were also relaxed in r²SCAN, and count where it finds them clearly lower. A still lower one isn't ruled out.", "The remaining notes are on the crystal's structure and ground state.", "The gap in r²SCAN is typically 20 to 30% too narrow, by our tests."], "caution": "Some of these results are doubtful; see the notes after them.", "values": {"host_band_gap_eV": 2.4, "stable_charges": [3, 1, -3], "further_charges_may_be_stable": true, "transition_levels": [{"charges": "+3/+1", "above_valence_band_eV": 0.59, "below_conduction_band_eV": 1.81}, {"charges": "+1/-3", "above_valence_band_eV": 1.04, "below_conduction_band_eV": 1.36}], "formation_energy_with_fermi_level_at_valence_band_top_eV": {"+3": 0.19, "+2": 0.83, "+1": 1.37, "-1": 3.82, "-3": 5.54}, "formation_energy_with_fermi_level_in_mid_gap_eV": 1.93, "growth_for_these_energies": {"favours_the_defect": "most", "chemical_potentials_from_elements_at_0_K_eV": {"Sc": -5.49}, "in_equilibrium_with": ["the phases into which the crystal would decompose, in its place", "elemental S", "solid Sc₂S₃ from the Materials Project"]}, "opposite_growth": {"chemical_potentials_from_elements_at_0_K_eV": {"Sc": -3.95}, "in_equilibrium_with": ["the phases into which the crystal would decompose, in its place", "solid In₂S₃ from the Materials Project", "solid Sc₂S₃ from the Materials Project", "solid InS from the Materials Project"], "adds_to_formation_energy_eV": 1.54}}, "structure": {"cell": {"a": 6.495, "c": 17.626}, "sites": [["Sc", "3a", 0, 0, 0], ["Sc", "3a", 0, 0, 0.1958], ["Sc", "3a", 0, 0, 0.5049], ["In", "3a", 0, 0, 0.7017], ["S", "9b", 0.0015, 0.69, 0.5972], ["S", "9b", 0.0107, 0.3102, 0.0975]], "relaxed_in": "r²SCAN", "starting_structure": "a calculated one from the Alexandria database"}, "ground_state": {"method": "r²SCAN", "program": "our DFT code", "energy_above_hull_meV_per_atom": 45, "magnetic_order": "none"}, "notes_on_the_results": {"notes": ["Charges from +3 to −3 were calculated, in a supercell of 50 atoms whose images lie 9.5 Å apart. There, at one mean-value k-point, away from Γ, VASP relaxed 51 defect structures with PBEsol, and then, with r²SCAN, the best at each charge that the defect held. A relaxation stops, often at its first step in the second functional, once it is predicted to gain under 4 meV more in the first or 8 meV in the second, and that gain is counted. One that runs out of steps may have up to 50 meV left. The size correction (after Kumagai and Oba) uses a static permittivity of 20 to 23 by axis. Of three sites it is on the one that is lowest at a charge of −3, by 0.03 and 0.10 eV in PBEsol. Its other charges were started only there, and on another site its levels may differ.", "Aligned by the mean electrostatic potential, HSE06's valence-band top lies 0.33 eV below r²SCAN's, and its conduction-band bottom 0.28 eV above r²SCAN's, whose gap is 1.80 eV with the supercell's settings. Unless it is said below, a deep level stays put while those edges move, so its depth changes by that edge's shift.", "The level (+3/+1) takes more than one electron at once, but there the charge +2 lies 0.05 eV higher, so near that a negative U isn't shown. The level (+1/−3) is where those two charges cross, but the charge 0 may be stable between them, since its electron might trap itself in so polar a crystal, and no distortion that would trap it was calculated. Whatever that state's energy, the charges +1 and −1 cross 1.22 eV above the valence-band top and 1.18 eV below the conduction-band bottom, so the donor level is at least that deep. The charge of −3 may not be stable at all, since the state at a charge of 0 may lie lower.", "At a charge of −3, its 6 nearest S (at first 2.55 to 2.62 Å away) move about 0.05 Å outwards. At a charge of +1, one S atom nearby moves 2.3 Å, and then has 2 S at 2.08 Å. At a charge of +3, one S atom nearby moves 2.1 Å, and then has 2 S at 2.01 to 2.10 Å, while one other S atom moves 1.4 Å towards the site, and 4 atoms have between them formed 3 S–S bonds of 2.01 to 2.13 Å.", "At a charge of −1 it or the atoms near it can rearrange, but the best such structure that was found misses being stable by 0.37 eV where it comes nearest: one S atom nearby moves 1.0 Å towards the site, and then has 1 S at 2.08 Å.", "These energies put the crystal 45 meV per atom above its competing phases of other formulas, so it is taken as level with them, which narrows the chemical potentials' range or fixes them.", "The following capture's numbers are only for information, and aren't settled, since one of its two states is never stable. At a charge of −2 the defect can capture an electron from the conduction-band bottom, which frees 1.58 eV. The atoms then move, by 3.1 amu^½ Å in mass-weighted distance, and give 0.57 eV to phonons, so the emission peaks at 1.01 eV. Of that relaxation, 0.15 eV is the correction for the cell's size, mostly for the ions' polarisation beyond it. The motion and its forces are only those within the cell. By the forces that set off that motion, the phonons' mean energy is 28 meV, and so the Huang–Rhys factor is 21. That makes the band 0.29 eV wide at half its height in the cold, and 0.42 eV at 300 K. The two states' parabolas cross 0.45 eV up, which is the classical barrier to capture without light. Any error in HSE06's gap passes into these energies. This capture is at the level (−2/−3), 0.82 eV above the valence-band top and 1.58 eV below the conduction-band bottom. That isn't among the levels above, since the state at a charge of −2 misses being stable by 0.22 eV where it comes nearest. In that state the hole traps itself. 52% of its orbital is on one S, with 20% on another S nearby. The first S's bond to In, of 2.49 Å, lengthens by 0.07 Å, and its 2 bonds to Sc, of 2.51 Å, lengthen by between 0.09 and 0.12 Å. The S moves 0.28 Å relative to those neighbours.", "These further numbers aren't settled. A state at a charge of 0 isn't counted, since this method can't put a further, loosely held hole on the same footing as the trapped first one. If it is counted, then by r²SCAN's own states, at +3, +2, +1, 0, −1, −2 and −3, without the trapped one, (+1/−3) lies 1.04 eV above the valence-band top, and the metastable (+1/0) lies 0.78 eV below the conduction-band bottom.", "With the Fermi level at the valence-band top, the formation energy is 4.72 eV at a charge of −2. By these runs that charge is never stable.", "With the Fermi level less than 0.56 eV below the conduction-band bottom its energy is below zero, so it would form until it had pushed the Fermi level back.", "Only the nearest neighbours are listed, so longer bonds may be left out. HSE06 often makes so wide a gap too narrow, by a few tenths of an eV or, in the widest, by over 2 eV, so levels may lie further from one edge or both than is given, and one just inside the true gap may be missed. The edges' error also passes into the formation energies of charged states, and of those with a shallow or localised carrier."], "on_the_method": {"known_error": "This sort of defect wasn't checked systematically, but donors' levels deeper than 0.1 eV were 0.4 eV from measured ones on average, and anion vacancies' 0.6 eV; formation energies were 0.5 eV off for Schottky and Frenkel pairs, nearly all in halides, and a like calculation of neutral oxygen vacancies was 0.8 eV off."}}, "run_times": {"this_property": ["Our DFT code, r²SCAN single point (10 atoms, 50 k-points): 7 s on 4 vCPUs (Intel Xeon 6975P-C).", "Our DFT code, HSE06 single point with band energies (10 atoms, 50 k-points, bands at 2 k-points): 57 s on 16 vCPUs (AMD EPYC).", "Our DFT code, r²SCAN single point with band energies (10 atoms, 98 k-points, bands at 4 k-points): 12 s on 4 vCPUs (Intel Xeon Platinum 8259CL).", "Our DFT code, r²SCAN DFPT Γ-point phonons, permittivity and Born charges with their ground state (10 atoms, 81 k-points, further k-points of its own for the field's response): 5 s on one H100 GPU.", "pydefect, finite-size charge corrections, 67 runs: 2 to 6 s each on 4 vCPUs, summing to 3.1 min.", "Its runs, timed or not, include those on the perfect crystal, and any on an element, but not those behind its hull of competing phases."]}}